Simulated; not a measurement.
{"formula": "PbWO4", "space_group": "I4_1/a", "property": "a calculation that gave no result", "of": "the paramagnet's gap, local moments and mass enhancement, from its d electrons' repulsion", "method": {"name": "DFT+DMFT, starting from the crystal as relaxed in r²SCAN", "program": "Quantum ESPRESSO 7.5", "settings": {"double_counting": "following", "bands": "pbesol", "kelvin": 600, "anion_u": true}, "in_general": "Dynamical mean-field theory solves open d shells' density–density repulsion by quantum Monte Carlo, without magnetic order, spin–orbit coupling or correlations between atoms. It starts from DFT, with a fixed U lowering anions' p levels. U is from linear response (±0.5 eV), and J 70% of the atom's. Gaps are mostly within 1 eV of measurement (Fe₂O₃'s is nearly doubled), γ within about threefold. Some Mott insulators stay metallic. This calculation starts from PBEsol's bands. In our tests its gaps on r²SCAN's and PBEsol's bands differed by up to about 0.8 eV, either way. On r²SCAN's its γ was lower in 9 of 10 metals, typically by 15%, and so further below measurement in 8. On r²SCAN's bands over a third of the high-spin oxides of Mn, Fe and Co didn't settle, and so got no values. On PBEsol's, the fluoride MnF₂'s gap is 2 to 4 eV too narrow. Quantum ESPRESSO gives the bands and U. TRIQS gives the orbitals and lattice sums, and w2dynamics the Monte Carlo, which TRIQS repeats. Our own scripts run the loop, fit the self-energy, and derive gaps, masses and γ."}, "notes": ["Its times may leave out other runs that it had begun."], "structure": {"origin_choice": 2, "cell": {"a": 5.482, "c": 12.029}, "sites": [["Pb", "4a", 0, 0.25, 0.125], ["W", "4b", 0, 0.25, 0.625], ["O", "16f", 0.1412, 0.0182, 0.7073]], "relaxed_in": "r²SCAN", "starting_structure": "a measured one from the Crystallography Open Database"}, "notes_on_the_results": {"notes": ["In PBEsol without spin, the d shell of W has under 0.25 states in the nearest 1.5 eV of the filled bands or of the empty ones. That is this method's cut-off, so it finds no open shell to correlate."]}, "run_times": {"this_calculation": ["Quantum ESPRESSO, PBEsol ground state with its orbital projections (12 atoms): 23 s on 16 vCPUs (AMD EPYC)."]}}